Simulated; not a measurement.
{"formula": "MgZnSe2", "space_group": "P-4m2", "property": "core-level binding energy in X-ray photoemission", "of": {"line": "Mg 2p3/2"}, "method": {"name": "HSE06 without the valence electrons' spin–orbit coupling, with a core electron taken out of one atom in a supercell of 32 atoms, and the valence electrons relaxed (ΔSCF)", "program": "dft", "known_error": "In our tests without moments, this calculation in HSE06 missed 25 measured lines of B to Ti by 0.45 eV on average, mostly on the low side."}, "notes": ["The hole leaves the supercell charged. The DFT code adds 0.43 eV for its periodic images, with the electrons' permittivity of 5.1 to 5.3 that it gives in r²SCAN.", "Counted from the valence band's top, an energy tells as much of that top as of the atom's charge, and a spectrum that is counted from the Fermi level would lie higher.", "The energies are the calculation's own, with no measured line to set their scale. In the supercell, the DFT code's search for a lower state of the electrons was off. Satellites, vibrations and surfaces are left out.", "The remaining notes are on the crystal's structure and ground state.", "The gap in r²SCAN+rVV10 is typically 20 to 30% too narrow, by our tests."], "caution": "The crystal's structure or ground state is in some doubt; see the notes after the results.", "structure": {"cell": {"a": 4.08, "c": 5.817}, "sites": [["Mg", "1a", 0, 0, 0], ["Zn", "1c", 0.5, 0.5, 0.5], ["Se", "2g", 0, 0.5, 0.2629]], "relaxed_in": "r²SCAN+rVV10", "starting_structure": "an ordered model of a disordered alloy, made by putting other elements into a structure from the Materials Project or the Crystallography Open Database and relaxing it with the learned potential PET-OMat"}, "values": {"binding_energy_from_the_valence_band_top_eV": 48.95, "counted_from": "the valence band's top"}, "ground_state": {"method": "r²SCAN+rVV10", "program": "dft", "energy_above_hull_meV_per_atom": 30, "magnetic_order": "none"}, "notes_on_the_results": {"notes": ["The same calculation in plain r²SCAN gives 50.69 eV. Part of that difference is the core's own, and alike in all of the element's crystals.", "The remaining notes are on the crystal's structure and ground state.", "Another structure of this formula, one from Alexandria in space group Pna2_1, lies 6 meV per atom below the crystal."]}, "run_times": {"this_property": ["HSE06 single point (4 atoms, 32 k-points): 8 s on 16 vCPUs (AMD EPYC).", "r²SCAN DFPT permittivity and Born charges with their ground state (4 atoms, 245 k-points, 245-point k-mesh for the density and further k-points of its own for the field's response): 21 s on 4 vCPUs (AMD EPYC).", "pydefect, image-charge correction: 2 s on 4 vCPUs (AMD EPYC).", "HSE06 ΔSCF core-level binding energy from a ground state and a spin-polarised core-hole run (32 atoms, 4 k-points): 8.7 min on 16 vCPUs (AMD EPYC).", "r²SCAN+rVV10 single point (4 atoms, 32 k-points): 3 s on 4 vCPUs (AMD EPYC).", "r²SCAN single point (4 atoms, 32 k-points): 5 s on 4 vCPUs (AMD EPYC).", "r²SCAN ΔSCF core-level binding energy from a ground state and a spin-polarised core-hole run (32 atoms, 4 k-points): 42 s on 16 vCPUs (AMD EPYC).", "Together these used 2.6 vCPU-hours."]}}